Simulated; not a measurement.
{"material": "Fm-3m Au(100) on P2₁/c Co₂Al₉(001)", "family": "joints between two conductors", "design": {"substrate": "Co2Al9", "film": "Au", "fit": 1}, "method": "One abrupt interface between two stoichiometric slabs in vacuum, at 0 K, with the film strained to the substrate. Indices are on the axes of each space group's standard setting. Each crystal was relaxed beforehand in r²SCAN+rVV10 in VASP. The learned potential PET-MAD ranked its faces and endings, and with D3 chose the arrangement, and but for magnetic metals and some other magnets set the film's thinning and inner displacements and each slab's far face, which DFT holds as they are. r²SCAN+rVV10 in our DFT code (PAW, 480 eV, dipole correction) relaxed up to 6 Å on each side of the interface, and the same atoms of each slab alone, for up to three pairs of endings. The values are those of the pair with the highest work of separation less the cost of its two cuts, which is the potential's less what the bare slabs gain in DFT.", "check_against_measurements": {"summary": "The works were compared with published values for 30 pairs. The 6 pairs of solid elements, whose values rest on estimated surface energies, were 0.27 J/m² off (root mean square), but the 24 of a metal on a carbide, nitride or boride, mostly measured as liquid drops and then raised by 28% (the median by which the solid metals' calculated surface energies exceed their liquids' measured surface tensions), were 1.3 J/m² too high on average, and their differences hardly beat predicting none (1.15 against 1.26 J/m²). The work functions of 41 faces, nearly all of elements, were 0.31 eV off, and 0.11 eV too low on average. Works between other compounds, and the distance, are unchecked. About a fifth of the library was added after this comparison: most of its magnets, ordered alloys and semimetals, every crystal of over 24 atoms, and those with Pr, Nd or a noble gas.", "properties": {"work of separation": {"bar": "missed, with an error in a change of 1.18 J/m², against a bar of 0.45 and 1.44 for predicting no change", "least_change_taken_as_resolved": "1.45 J/m²"}, "contact potential": {"bar": "missed, with an error in a change of 0.41 eV, against a bar of 0.30 and 0.82 for predicting no change", "least_change_taken_as_resolved": "0.45 eV"}}}, "warnings": ["Nothing tests whether the two crystals would react, or whether this interface could be grown. Other faces, endings or oxygen contents can give very different values."], "substrate": {"formula": "Co2Al9", "space_group": "P2_1/c", "lattice_lengths_A": [6.127, 6.216, 8.448], "face": "(001)", "cells_in_the_ending": 1, "outer_planes_before_relaxing": "Al, Al₃ at 0.4 Å, Al at 0.7 Å, Co at 1.8 Å", "bare_work_function_eV": 4.15}, "film": {"formula": "Au", "space_group": "Fm-3m", "lattice_lengths_A": [4.112, 4.112, 4.112], "face": "(100)", "cells_in_the_ending": 1, "outer_planes_before_relaxing": "Au, Au at 2.1 Å", "note": "The lattice lengths are the unstrained crystal's, and the bare levels the strained film's.", "bare_work_function_eV": 5.13}, "fit": "9 cells of Au(100) on 2 of Co₂Al₉(001), with [01-1] along [110], in 76.2 Å² and 120 atoms; the film is strained by +0.8% and −0.7% in the plane and −0.1% along its normal", "values": {"work_of_separation_J_per_m2": 3.11, "shortest_distance_across_A": 2.48, "contact_potential_eV": 0.99}, "standard_errors": {"work_of_separation_J_per_m2": 0.04, "contact_potential_eV": 0.13}, "definitions": {"work_of_separation_J_per_m2": "The energy to part the interface into two relaxed slabs, with the film still strained.", "shortest_distance_across_A": "The shortest distance between an atom of the substrate and one of the film.", "contact_potential_eV": "The film's work function less the substrate's, on the bare faces that join.", "standard_errors": "Rough allowances for tied endings, a field in a slab, charge in r²SCAN's bands or a semimetal's gap on the k-mesh. They aren't statistical, and leave out the method's own error."}, "search": ["the learned potential PET-MAD, with D3's dispersion, relaxed 32 placings of 2 pairs of endings, and has a work of separation of 3.23 J/m² for this one", "Co₂Al₉ ends, before relaxing and in one cell of its face, in Al, Al₃ at 0.4 Å, Al at 0.7 Å, Co at 1.8 Å"], "other_endings": ["in the same DFT with Co₂Al₉ ending in Co, Al₂ at 0.5 Å, Al₂ at 0.9 Å, Co at 1.4 Å, which ranks 0.07 J/m² behind: contact potential +0.73 eV and work of separation 3.04 J/m² (its joined cell's furthest atom, of Au, moved 1.30 Å; less sure, for a rearranged joined cell)", "another pair of endings ties with the first, in this ranking or in the potential's alone, so its values could have come first"], "bonding": "shortest distance across 2.48 Å (Au–Al, the film's atom first); contacts within 1.17 times their covalent radii and 0.7 Å of both atoms' shortest: Au–Al 42.0 per nm² at 2.48–3.00 Å", "structure": {"cell_A": [[6.127, 6.216, 0.0], [-6.127, 6.216, 0.0], [0.0, 0.0, 38.4]], "symbols": "Co Al Al Al Al Co Al Al Al Al Al Co Al Al Al Al Co Al Al Al Al Al Co Al Al Al Al Co Al Al Al Al Al Co Al Al Al Al Co Al Al Al Al Al Co Al Al Al Al Co Al Al Al Al Al Co Al Al Al Al Co Al Al Al Al Al Au Au Au Au Au Au Au Au Au Au Au Au Au Au Au Au Au Au Au Au Au Au Au Au Au Au Au Au Au Au Au Au Au Au Au Au Au Au Au Au Au Au Au Au Au Au Au Au Au Au Au Au Au Au", "substrate_atoms": 66, "positions_from_the_learned_potential_A": [[0.54, 2.34, 7.52], [-1.22, 7.14, 7.65], [-4.22, 6.77, 7.71], [2.31, 3.7, 7.94], [-0.87, 10.26, 7.95], [3.6, 5.52, 8.73], [0.5, 2.43, 9.8], [-3.13, 7.46, 10.14], [-0.8, 6.16, 10.17], [1.66, 5.06, 10.22], [-2.1, 10.0, 10.5], [-5.14, 6.94, 11.53], [-1.11, 8.04, 12.05], [1.91, 2.89, 12.09], [3.09, 6.0, 12.4], [-0.02, 11.12, 12.41], [-2.13, 10.05, 12.94], [-5.22, 6.91, 13.99], [-2.78, 8.09, 14.26], [-0.41, 9.3, 14.38], [2.04, 4.3, 14.36], [4.5, 5.53, 14.66], [1.39, 2.38, 15.71], [-0.65, 7.44, 16.32], [-3.74, 6.49, 16.34], [-2.57, 9.48, 16.48], [0.39, 4.45, 16.56], [4.42, 5.47, 17.03], [1.38, 2.38, 18.07], [-2.17, 7.48, 18.59], [-0.01, 0.06, 18.54], [2.62, 4.81, 18.47], [-1.01, 10.03, 18.6], [0.54, 8.55, 7.52], [4.91, 7.14, 7.65], [1.91, 6.77, 7.71], [2.31, 9.91, 7.94], [-0.87, 4.05, 7.95], [-2.53, 5.52, 8.73], [0.5, 8.64, 9.8], [3.0, 7.46, 10.14], [5.33, 6.16, 10.17], [-4.47, 5.06, 10.22], [-2.1, 3.79, 10.5], [0.99, 6.94, 11.53], [-1.11, 1.82, 12.05], [1.91, 9.11, 12.09], [-3.04, 6.0, 12.4], [-0.02, 4.9, 12.41], [-2.13, 3.84, 12.94], [0.89, 6.92, 13.97], [3.35, 8.12, 14.29], [-0.37, 3.09, 14.32], [-4.11, 4.3, 14.34], [-1.65, 5.49, 14.74], [1.39, 8.59, 15.72], [-0.71, 1.33, 16.27], [2.3, 6.42, 16.27], [-2.65, 3.35, 16.53], [0.48, 10.75, 16.52], [-1.7, 5.45, 17.24], [1.31, 8.62, 18.09], [3.69, 7.32, 18.4], [0.15, 5.95, 18.76], [-3.69, 5.07, 18.65], [-1.34, 3.56, 18.83], [0.27, 9.65, 30.88], [-1.77, 9.65, 28.85], [0.28, 9.66, 26.78], [-1.81, 9.66, 24.71], [0.24, 9.51, 22.75], [-2.48, 9.7, 20.57], [-3.81, 5.5, 30.88], [0.27, 11.72, 28.85], [-3.81, 5.51, 26.78], [0.27, 11.68, 24.7], [-3.81, 5.43, 22.59], [0.25, 11.15, 20.63], [-1.77, 7.58, 30.88], [-3.82, 7.58, 28.85], [-1.77, 7.58, 26.78], [-3.78, 7.55, 24.76], [-1.86, 7.61, 22.55], [-4.21, 7.23, 20.17], [2.31, 7.58, 30.88], [0.27, 7.58, 28.85], [2.32, 7.58, 26.78], [0.25, 7.56, 24.75], [2.38, 7.71, 22.73], [-0.14, 8.11, 20.17], [-1.77, 3.43, 30.88], [2.31, 9.65, 28.85], [-1.77, 3.44, 26.78], [2.36, 9.68, 24.75], [-1.65, 3.45, 22.56], [2.58, 9.32, 20.28], [0.27, 5.5, 30.88], [-1.77, 5.5, 28.85], [0.28, 5.51, 26.78], [-1.76, 5.52, 24.64], [0.31, 5.63, 22.53], [-1.78, 5.56, 20.54], [4.36, 5.5, 30.88], [2.31, 5.5, 28.85], [4.36, 5.51, 26.78], [2.32, 5.57, 24.71], [4.3, 5.55, 22.54], [2.2, 6.37, 20.37], [0.27, 1.36, 30.88], [4.35, 7.58, 28.85], [0.28, 1.37, 26.78], [4.41, 7.58, 24.71], [0.4, 1.31, 22.73], [-1.13, 1.46, 20.5], [2.31, 3.43, 30.88], [0.27, 3.43, 28.85], [2.32, 3.44, 26.78], [0.23, 3.47, 24.77], [2.16, 3.48, 22.8], [0.79, 3.78, 20.22]], "relaxed_positions_A": [[0.54, 2.34, 7.52], [-1.22, 7.14, 7.65], [-4.22, 6.77, 7.71], [2.31, 3.7, 7.94], [-0.87, 10.26, 7.95], [3.6, 5.52, 8.73], [0.5, 2.43, 9.8], [-3.13, 7.46, 10.14], [-0.8, 6.16, 10.17], [1.66, 5.06, 10.22], [-2.1, 10.0, 10.5], [-5.14, 6.94, 11.53], [-1.11, 8.04, 12.05], [1.91, 2.89, 12.09], [3.09, 6.0, 12.4], [-0.02, 11.12, 12.41], [-2.13, 10.05, 12.94], [-5.21, 6.91, 14.0], [-2.77, 8.09, 14.28], [-0.4, 9.32, 14.38], [2.05, 4.3, 14.37], [4.49, 5.53, 14.69], [1.39, 2.39, 15.73], [-0.67, 7.47, 16.35], [-3.75, 6.47, 16.36], [-2.57, 9.48, 16.51], [0.39, 4.47, 16.56], [4.42, 5.47, 17.08], [1.38, 2.37, 18.09], [-2.16, 7.5, 18.63], [-0.01, 0.07, 18.6], [2.64, 4.8, 18.54], [-0.99, 10.01, 18.66], [0.54, 8.55, 7.52], [4.91, 7.14, 7.65], [1.91, 6.77, 7.71], [2.31, 9.91, 7.94], [-0.87, 4.05, 7.95], [-2.53, 5.52, 8.73], [0.5, 8.64, 9.8], [3.0, 7.46, 10.14], [5.33, 6.16, 10.17], [-4.47, 5.06, 10.22], [-2.1, 3.79, 10.5], [0.99, 6.94, 11.53], [-1.11, 1.82, 12.05], [1.91, 9.11, 12.09], [-3.04, 6.0, 12.4], [-0.02, 4.9, 12.41], [-2.13, 3.84, 12.94], [0.89, 6.92, 13.99], [3.36, 8.12, 14.31], [-0.37, 3.1, 14.32], [-4.1, 4.3, 14.34], [-1.65, 5.49, 14.77], [1.38, 8.6, 15.73], [-0.71, 1.34, 16.32], [2.3, 6.42, 16.31], [-2.64, 3.34, 16.55], [0.47, 10.74, 16.54], [-1.71, 5.46, 17.29], [1.32, 8.59, 18.11], [3.68, 7.32, 18.45], [0.2, 5.96, 18.75], [-3.71, 5.07, 18.69], [-1.31, 3.53, 18.82], [0.26, 9.64, 30.89], [-1.78, 9.64, 28.85], [0.26, 9.64, 26.79], [-1.82, 9.65, 24.73], [0.22, 9.5, 22.79], [-2.44, 9.68, 20.64], [-3.83, 5.49, 30.89], [0.26, 11.71, 28.85], [-3.82, 5.5, 26.79], [0.26, 11.67, 24.72], [-3.81, 5.4, 22.62], [0.28, 11.19, 20.69], [-1.78, 7.57, 30.89], [-3.83, 7.56, 28.85], [-1.78, 7.57, 26.79], [-3.79, 7.54, 24.78], [-1.9, 7.59, 22.58], [-4.17, 7.26, 20.24], [2.3, 7.57, 30.89], [0.26, 7.56, 28.85], [2.31, 7.57, 26.79], [0.23, 7.54, 24.78], [2.38, 7.71, 22.78], [-0.11, 8.05, 20.26], [-1.78, 3.42, 30.89], [2.3, 9.64, 28.85], [-1.78, 3.43, 26.79], [2.35, 9.68, 24.78], [-1.63, 3.44, 22.61], [2.57, 9.35, 20.37], [0.26, 5.49, 30.89], [-1.78, 5.49, 28.85], [0.26, 5.5, 26.79], [-1.76, 5.51, 24.64], [0.3, 5.64, 22.56], [-1.75, 5.53, 20.54], [4.34, 5.49, 30.89], [2.3, 5.49, 28.85], [4.35, 5.5, 26.79], [2.3, 5.56, 24.73], [4.31, 5.54, 22.59], [2.22, 6.3, 20.48], [0.26, 1.35, 30.89], [4.34, 7.56, 28.85], [0.26, 1.36, 26.79], [4.41, 7.57, 24.73], [0.4, 1.3, 22.75], [-1.19, 1.47, 20.58], [2.3, 3.42, 30.89], [0.26, 3.42, 28.85], [2.31, 3.43, 26.79], [0.22, 3.46, 24.79], [2.15, 3.48, 22.83], [0.77, 3.76, 20.29]], "largest_force_eV_per_A": 0.023}, "run_times": ["structure search with the learned potential PET-MAD and D3 (120 atoms): 272 s on 16 vCPUs (AMD EPYC).", "r²SCAN+rVV10 relaxation of a slab in our DFT code, 5 runs (54 to 120 atoms): 50 to 245 s each on 16 vCPUs (AMD EPYC, Intel Xeon).", "r²SCAN+rVV10 single point of a slab in our DFT code, 5 runs (54 to 120 atoms): 39 to 439 s each on 16 vCPUs (AMD EPYC, Intel Xeon)."]}